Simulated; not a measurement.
{"formula": "BaLaMn2S5", "space_group": "P4/mmm", "property": "relaxed structure and formation energy", "method": {"name": "r²SCAN", "program": "dft", "known_error": "On magnetic metals in our tests, it missed measured formation enthalpies by 0.08 eV per atom and volumes by 2% on average. Its competing phases and elements may have used any of our builds. Put on one zero, their energies agreed within 0.13 meV per atom in nine of ten, but about one magnetic run in fifty ended in another state."}, "notes": ["A learned potential took the relaxation's first steps, and DFT finished it. No distortion of lower symmetry was looked for, except any that an order of spins or orbitals brings, so the crystal may be unstable against one.", "The hull is built from a list of measured and predicted phases of these elements, in the same method. Most of those were relaxed by a learned potential and then loosely by DFT, which in a few left the potential's cell as it was.", "In our tests the cohesive energies of 22 transition metals missed by 0.4 eV per atom on average, and a compound carries its elements' errors in proportion.", "The states at the Fermi level are averaged over about 0.1 eV.", "A label such as S1 counts that element's sites, in the structure's order.", "Our list of phases has no other structure of this formula, so none was compared.", "Without a U, r²SCAN can turn an insulating sulfide or selenide with moments into a metal, as r²SCAN did GaV₄S₈ in our tests, though most such metals had no gap in HSE06 either.", "r²SCAN can give a metal moments that are too large, or that the real one lacks, and can choose the wrong order."], "caution": "Some of these results are doubtful; see the notes after them.", "values": {"formation_energy_eV_per_atom": -1.753, "energy_above_hull_meV_per_atom": 19, "cohesive_energy_eV_per_atom": 4.77, "band_gap_eV": 0.0, "states_at_fermi_level_per_eV_per_atom": 0.09, "unenhanced_sommerfeld_coefficient_mJ_per_K2_per_mol_of_atoms": 0.21, "density_g_per_cm3": 4.38, "volume_Å3_per_atom": 23.02, "magnetic_order": "antiferromagnetic", "kind_of_order_is_decided_in_this_method": true, "net_moment_μB_per_formula_unit": 0.0, "dimensions_of_bonding": 3, "is_polar": false, "nearest_neighbours_Å": {"Mn–S": 2.34, "La–S": 2.99, "Ba–S": 3.36}, "neighbours": {"Ba": "12 S (4 at 3.36 and 8 at 3.66 Å) [BaS₁₂ cuboctahedron]", "La": "8 S at 2.99 Å [LaS₈ cube]", "Mn": "5 S (1 at 2.34 and 4 at 2.42 Å) [MnS₅ square pyramid]", "S1": "2 Mn at 2.34 Å (180° apart) and 4 Ba at 3.36 Å", "S2": "2 Mn at 2.42 Å (159° apart), 2 La at 2.99 Å and 2 Ba at 3.66 Å"}, "lowest_mixture_of_other_formulas": [{"formula": "BaLa2MnS5", "space_group": "I4/mcm", "share_of_atoms": 0.5, "formation_energy_eV_per_atom": -2.219, "structure_is_from": "the Materials Project"}, {"formula": "BaMnS3", "space_group": "Pnma", "share_of_atoms": 0.278, "formation_energy_eV_per_atom": -1.486, "structure_is_from": "OQMD"}, {"formula": "MnS", "space_group": "F-43m", "share_of_atoms": 0.222, "formation_energy_eV_per_atom": -1.12, "structure_is_from": "the Materials Project"}], "energy_above_that_mixture_meV_per_atom": 19}, "structure": {"cell": {"a": 4.747, "c": 9.197}, "sites": [["Ba", "1a", 0, 0, 0], ["La", "1b", 0, 0, 0.5], ["Mn", "2h", 0.5, 0.5, 0.2543], ["S", "1c", 0.5, 0.5, 0], ["S", "4i", 0, 0.5, 0.3031]], "relaxed_in": "r²SCAN", "before_relaxation": {"source": "a calculated one from the Open Quantum Materials Database", "space_group": "P4/mmm", "cell": {"a": 4.745, "c": 9.166}, "sites": [["Ba", "1a", 0, 0, 0], ["La", "1b", 0, 0, 0.5], ["Mn", "2h", 0.5, 0.5, 0.2573], ["S", "1c", 0.5, 0.5, 0], ["S", "4i", 0, 0.5, 0.3037]]}}, "notes_on_the_results": {"notes": ["Through its 12 S, Ba shares faces with 4 Ba, 2 La and 8 Mn, and corners with 4 Ba and 8 La. Through its 8 S, La shares faces with 2 Ba, edges with 4 La and 8 Mn, and corners with 8 Ba. Through its 5 S, Mn shares faces with 4 Ba, edges with 4 La, and corners with 5 Mn (Mn–S–Mn 159 to 180°).", "The formation energy is relative to bcc Ba, double hcp La, antiferromagnetic δ-Mn (lower in r²SCAN than its usual form) and orthorhombic S₈.", "The MnS in the mixture lies 45 meV per atom below its usual form, which is in space group Fm-3m (COD 9008675).", "The Mn ions lie on a symmetry axis and, by a rough count from the net moment, may have their d level partly filled, and no run started from a Jahn–Teller distortion that alternates from ion to ion. So r²SCAN could have missed a gap that needs such a distortion, or an order of the orbitals or charges."]}, "run_times": {"relaxation_and_ground_state": ["The learned potential PET-OMat, first guess at the structure, which DFT may not use (9 atoms): 9 s on 4 vCPUs (AMD EPYC).", "r²SCAN single point, 7 runs (9 atoms, spin-polarised): from 10 s (75 k-points) to 29 s (432 k-points) on 4 vCPUs (AMD EPYC), summing to 1.9 min.", "r²SCAN single point, 12 runs (spin-polarised): from 6 s (18 atoms, 100 k-points, light settings) to 15 s (9 atoms, 512 k-points) on 16 vCPUs (AMD EPYC), summing to 2.0 min.", "r²SCAN relaxation, 3 runs (spin-polarised): from 12 s (9 atoms, 192 k-points, 5 steps) to 19 s (18 atoms, 98 k-points, 5 steps) on 16 vCPUs (AMD EPYC), summing to 43 s.", "r²SCAN single point with band energies (9 atoms, 512 k-points, bands at 121 k-points, spin-polarised): 21 s on 16 vCPUs (AMD EPYC).", "Together these used 57 vCPU-minutes."]}}